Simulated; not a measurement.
{"formula": "KNaZnTe2", "space_group": "C2/c", "property": "relaxed structure and formation energy", "method": {"name": "r²SCAN+rVV10", "program": "dft"}, "notes": ["The values with spin–orbit coupling rest on a further run, with no atom moved. All the others leave it out.", "The hull is built from a list of measured and predicted phases of these elements, in the same method. Most of those were relaxed by a learned potential and then loosely by DFT, which in a few left the potential's cell as it was.", "The formation energy is relative to bcc K, bcc Na, hcp Zn and trigonal Te.", "Our list of phases has no other structure of this formula, so none was compared.", "The gap in r²SCAN+rVV10 is typically 20 to 30% too narrow, by our tests.", "With spin–orbit coupling a gap in r²SCAN+rVV10 is usually too narrow, so it needn't be nearer the real one than the gap without."], "structure": {"cell": {"a": 9.642, "b": 11.897, "c": 7.309, "beta": 127.29}, "sites": [["K", "4e", 0, 0.1285, 0.25], ["Na", "4e", 0, 0.7679, 0.25], ["Zn", "4e", 0, 0.4978, 0.25], ["Te", "8f", 0.192, 0.3902, 0.1583]], "relaxed_in": "r²SCAN+rVV10", "before_relaxation": {"source": "a calculated one, made by putting other elements into a structure from the Materials Project or the Crystallography Open Database and relaxing it with the learned potential PET-OMat", "space_group": "C2/c", "cell": {"a": 9.508, "b": 12.768, "c": 7.336, "beta": 126.62}, "sites": [["K", "4e", 0, 0.109, 0.25], ["Na", "4e", 0, 0.7589, 0.25], ["Zn", "4e", 0, 0.4964, 0.25], ["Te", "8f", 0.194, 0.3932, 0.1521]]}}, "values": {"formation_energy_eV_per_atom": -0.904, "energy_above_hull_meV_per_atom": 50, "cohesive_energy_eV_per_atom": 2.65, "band_gap_eV": 2.32, "gap_is_direct": true, "least_direct_gap_eV": 2.32, "density_g_per_cm3": 3.81, "volume_Å3_per_atom": 33.35, "magnetic_order": "none", "formation_energy_with_spin_orbit_eV_per_atom": -0.897, "band_gap_with_spin_orbit_eV": 2.16, "least_direct_gap_with_spin_orbit_eV": 2.16, "dimensions_of_bonding": 3, "is_polar": false, "nearest_neighbours_Å": {"Zn–Te": 2.65, "Na–Te": 3.0, "K–Te": 3.47}, "neighbours": {"K": "6 Te (2 at 3.47, 2 at 3.86 and 2 at 3.88 Å) and 2 Na at 3.86 Å [KTe₆ octahedron, uneven bonds, angles 73 to 103°]", "Na": "4 Te (2 at 3.00 and 2 at 3.03 Å) and 1 Zn at 3.21 Å [NaTe₄ tetrahedron, angles 99 to 122°]", "Zn": "4 Te (2 at 2.65 and 2 at 2.72 Å) and 1 Na at 3.21 Å [ZnTe₄ tetrahedron, angles 94 to 122°]", "Te": "2 Zn at 2.65 and 2.72 Å (86° apart), 2 Na at 3.00 and 3.03 Å and 3 K (1 at 3.47, 1 at 3.86 and 1 at 3.88 Å)"}, "shortest_distances_of_other_pairs_Å": {"Zn–Zn": 3.65, "Na–Na": 3.93}, "lowest_mixture_of_other_formulas": [{"formula": "K2ZnTe2", "space_group": "Ibam", "share_of_atoms": 0.5, "formation_energy_eV_per_atom": -1.029, "structure_is_from": "the Materials Project"}, {"formula": "Na6ZnTe4", "space_group": "P6_3mc", "share_of_atoms": 0.367, "formation_energy_eV_per_atom": -1.003, "structure_is_by_analogy": true}, {"formula": "ZnTe", "space_group": "F-43m", "share_of_atoms": 0.133, "formation_energy_eV_per_atom": -0.534, "structure_is_from": "the Materials Project"}], "energy_above_that_mixture_meV_per_atom": 50}, "notes_on_the_results": {"notes": ["DFT reaches this structure both by itself and after a learned potential has taken the relaxation's first steps. No distortion of lower symmetry was looked for, except any that an order of spins or orbitals brings, so the crystal may be unstable against one.", "Through its 4 Te, Na shares edges with 2 Na and 1 Zn, and corners with 6 Zn. Through its 4 Te, Zn shares edges with 1 Na and 2 Zn, and corners with 6 Na. That count leaves out K.", "No moments survive from a start with parallel spins.", "The band gap is direct, at Γ."], "on_the_method": {"known_error": "On compounds with a large volume per atom in our tests, it missed measured formation enthalpies by 0.06 eV per atom and volumes by 1.7% on average. Its competing phases and elements may have used any of our builds. Put on one zero, their energies agreed within 0.13 meV per atom in nine of ten, but about one magnetic run in fifty ended in another state."}}, "run_times": {"relaxation_and_ground_state": ["The learned potential PET-MAD, first guess at the structure, which DFT may not use (10 atoms): 10 s on 4 vCPUs (Intel Xeon).", "r²SCAN+rVV10 single point, 3 runs (10 atoms, 3×3×3 k-mesh): from 14 s to 16 s (spin-polarised) on 4 vCPUs (Intel Xeon), summing to 46 s.", "r²SCAN+rVV10 single point (10 atoms, 5×5×5 k-mesh): 7 s on 16 vCPUs (Intel Xeon).", "r²SCAN+rVV10 relaxation, 2 runs (10 atoms, 3×3×3 k-mesh): 4 s (2 steps) and 12 s (5 steps) on 16 vCPUs (Intel Xeon).", "r²SCAN+rVV10 relaxation (10 atoms, 16 k-points, 5 steps): 11 s on 4 vCPUs (Intel Xeon).", "r²SCAN+rVV10 single point with band energies (10 atoms, 36 k-points, bands at 82 k-points): 10 s on 16 vCPUs (Intel Xeon).", "r²SCAN+rVV10 single point with band energies (10 atoms, 36 k-points, bands at 5 k-points): 7 s on 4 vCPUs (Intel Xeon).", "r²SCAN+rVV10+SOC single point with band energies, 2 runs (10 atoms, 3×3×3 k-mesh): 8 s (bands at 11 k-points) and 11 s (with a search for the band edges over many further k-points) on 16 vCPUs (Intel Xeon).", "Together these used 19 vCPU-minutes."]}}